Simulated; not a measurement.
{"formula": "Hf4N3", "space_group": "R3m", "property": "electric field gradients and quadrupole couplings", "method": {"name": "r²SCAN", "program": "dft", "known_error": "In our tests on 74 crystals, none a known magnet or with a U, 83 quadrupole couplings lay typically 10% from the measured ones, but small ones can be far off, and in four salts with nearly degenerate d orbitals Fe's Mössbauer splittings were mostly 1.6 to 3 times too large."}, "notes": ["The gradients are for atoms at rest. Vzz is the tensor's principal value of largest size. A coupling is the size of eQVzz/h, for the isotope's tabulated quadrupole moment Q (Stone, IAEA, INDC(NDS)-0833, 2021). A site's number counts its element's sites in the structure's order.", "Spin–orbit coupling is left out, which can move the gradients at and beside Hf. In our tests it moved some heavy elements' by next to nothing, and Bi's in Bi₂Se₃ by over half.", "The gradients are those of the magnetic state, whose order, uneven filling of the orbitals or slight distortion can give a site a gradient or an asymmetry that the structure's symmetry forbids. Where it makes a site's atoms differ, the largest is given. An NQR line leaves out the hyperfine field of that order, which would split it."], "caution": "Some of these results are doubtful; see the notes after them.", "structure": {"cell": {"a": 3.183, "c": 31.679}, "sites": [["Hf", "3a", 0, 0, 0], ["Hf", "3a", 0, 0, 0.165], ["Hf", "3a", 0, 0, 0.4155], ["Hf", "3a", 0, 0, 0.5843], ["N", "3a", 0, 0, 0.2896], ["N", "3a", 0, 0, 0.7887], ["N", "3a", 0, 0, 0.8764]], "relaxed_in": "r²SCAN", "starting_structure": "a calculated one from the Materials Project"}, "values": {"sites": {"Hf1": {"Vzz_1e21_V_per_m2": -7.36, "asymmetry": 0.0, "isotope": "177Hf", "quadrupole_coupling_size_MHz": 600, "highest_NQR_line_MHz": 128}, "Hf2": {"Vzz_1e21_V_per_m2": 2.9, "asymmetry": 0.0, "isotope": "177Hf", "quadrupole_coupling_size_MHz": 236, "highest_NQR_line_MHz": 50.6}, "Hf3": {"Vzz_1e21_V_per_m2": -1.7, "asymmetry": 0.0, "isotope": "177Hf", "quadrupole_coupling_size_MHz": 138, "highest_NQR_line_MHz": 29.6}, "Hf4": {"Vzz_1e21_V_per_m2": 0.97, "asymmetry": 0.0, "isotope": "177Hf", "quadrupole_coupling_size_MHz": 79.4, "highest_NQR_line_MHz": 17.0}, "N1": {"Vzz_1e21_V_per_m2": -0.03}, "N2": {"Vzz_1e21_V_per_m2": -0.73, "asymmetry": 0.0, "Vzz_axis": "along c", "isotope": "14N", "quadrupole_coupling_size_MHz": 0.36, "highest_NQR_line_MHz": 0.27}, "N3": {"Vzz_1e21_V_per_m2": -0.92, "asymmetry": 0.0, "Vzz_axis": "along c", "isotope": "14N", "quadrupole_coupling_size_MHz": 0.454, "highest_NQR_line_MHz": 0.34}}}, "ground_state": {"method": "r²SCAN", "program": "dft", "energy_above_hull_meV_per_atom": 53, "magnetic_order": "ferromagnetic"}, "notes_on_the_results": {"notes": ["By Löwdin's projections, N1's p orbital along the axis of Vzz holds 1.40 electrons, and the two across it 1.41 each on average; N2's p orbital along the axis of Vzz holds 1.40 electrons, and the two across it 1.40 each on average; N3's p orbital along the axis of Vzz holds 1.44 electrons, and the two across it 1.42 each on average. These counts move charge from anions to cations, so they compare only between sites with like neighbours, and to about 0.03 electron. In our tests an imbalance of under 0.2 electron followed the gradient poorly.", "At Hf1, Hf2, Hf3 and Hf4, a coarser mesh of k-points may change the gradient by up to a quarter, or by 0.04 × 10²¹ V/m² where it is small.", "At N1 the asymmetry comes out as 0.00, with Vzz along c, and 14N's coupling and highest NQR line as 0.016 and 0.012 MHz. Only Vzz is given as a value, and it shows only that the gradient is near zero, since in a metal so small a one may be mostly the k-mesh's noise.", "The remaining notes are on the crystal's structure and ground state.", "DFT often gives a metal weak moments that the real one lacks, so this one's may not be real."]}, "run_times": {"this_property": ["r²SCAN single point with electric field gradients, 2 runs (7 atoms, spin-polarised): 61 s (2,000 k-points) and 2.4 min (5,292 k-points) on 16 vCPUs (AMD EPYC).", "r²SCAN single point (7 atoms, 1,024 k-points, spin-polarised): 2.5 min on 4 vCPUs (AMD EPYC).", "Together these used 64 vCPU-minutes."]}}